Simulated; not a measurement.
{"material": "TiAl on InGaAs₂(001)", "family": "semiconductors under one contact", "design": {"semiconductor": "InGaAs2", "face": "(001)", "contact": "TiAl"}, "name": "TiAl on InGaAs₂(001)", "semiconductor": "InGaAs2", "semiconductor_face": "(001)", "contact": "TiAl", "contact_structure": "L1₀", "contact_space_group": "P4/mmm", "spin": "none, so any magnetic order is left out", "terminating_element": null, "segregated_element": null, "method": "Periodic cells of alternating semiconductor and contact, each with two interfaces and its own orientation of the contact, which takes the strain. The learned potential PET-MAD chose each cell's endings and arrangement. Our DFT code then relaxed all but the semiconductor's middle in r²SCAN (PAW, 480 eV). A barrier joins r²SCAN's Fermi level to the bulk's HSE06 band edges through the electrostatic potential in that middle, with spin–orbit coupling in the valence edge. It and the interface energy are means of the cell's two interfaces. The interface energy is against the bulk semiconductor and the strained contact, whose strain energy is the learned potential's, at the chemical potentials given, which are in the middle of any range that is left free, and against the pure element for any added atoms. That with no reservoir has each cell at the potentials that favour it least, of those that the two crystals allow with the difference between the two mixed elements held as given. A relaxation has settled once its forces are under 0.12 eV/Å and the next step promises under 0.03 eV, or once they are under 0.35 eV/Å and two steps have gained under 0.03 eV.", "check_against_measurements": {"summary": "The calculated electron barriers were compared with 84 published values, for cleanly laid metals and a few silicides on 16 semiconductors, and their difference between two semiconductors under one contact was 0.42 eV off (root mean square), or 0.38 eV without two partly finished cases. Diamond, SiC, GaN and ZnO were then set aside, as their barriers had been 0.6 to 1.2 eV off in separate checks of changing the contact, and on the other eleven it was 0.30 eV off, against 0.58 eV for predicting none, with barriers that were 0.16 eV too low on average, and nearly 0.4 eV on ZnS, ZnTe and CdTe. The difference between two contacts on one III–V crystal was worse than predicting none, and so was that between two nitrides or other such compounds on Si or Ge. On Ge, counting a later comparison, six of the seven contacts that were calculated under 0.35 eV measure 0.49 to 0.60. The ordered alloys, InAs, GaSb, AlSb, AlP, BP, BAs, BeTe, CdSe, the polar faces of CdS, compound contacts on any of these but Si and Ge, hole barriers, interface energies and the effect of changing the face are unchecked.", "properties": {"electron barrier": {"bar": "missed, with an error in a change of 0.42 eV, against a bar of 0.40 and 1.50 for predicting no change, once two partly finished cases are counted", "least_change_taken_as_resolved": "0.45 eV"}}, "failed": {"a barrier's change between two contacts on one III–V crystal": "an error in a change of 0.22 eV, against a bar of 0.40 and 0.17 for predicting no change", "a barrier's change between two nitrides or other such compounds on Si or Ge": "an error in a change of 0.36 eV, against a bar of 0.40 and 0.26 for predicting no change"}}, "notes": ["arsenic's chemical potential is against its layers as r²SCAN relaxed them, which lie much further apart than in grey arsenic", "every interface is clean and at 0 K; the search lets the outer 3 to 4 Å of each crystal mix, which for a reactive metal can take up most or all of the contact, as that may be only 11 Å thick", "the search is short and can miss the lowest arrangement, and the barriers have no image lowering or band bending", "the k-mesh is shifted to leave out the zone's centre, so states at a band's very edge aren't sampled; a negative barrier means that the Fermi level lies in the band, and its size is rough", "VASP supplied the band edges' small steps from the k-mesh to the true extrema, and the spin–orbit shift", "the two mixed elements' chemical potentials differ as the energies of formation of InAs and GaAs do, or as nearly as the contact allows", "InGaAs₂ is an ordered crystal, which stands for the alloy with equal parts"], "caution": "Some of these results are doubtful; see the notes after them.", "electron_barrier_eV": -0.2, "hole_barrier_eV": 0.72, "hse06_band_gap_eV": 0.52, "interface_energy_J_per_m2": 0.3, "interface_energy_with_no_reservoir_J_per_m2": 0.88, "values_are": "means over the cells", "cells_without_a_result": 0, "barrier_standard_error_eV": 0.07, "barrier_standard_error_is": "from the 0.14 eV by which such a contact's cells usually scatter", "chemical_potentials_against_the_elements_eV": {"In": -0.36, "Ga": -0.49, "As": -0.36, "Ti": -0.45, "Al": -0.45}, "cells": [{"contact_face": "(110)", "contact_strains_percent": [2.2, -1.5], "area_angstrom2": 69.0, "formula": "Al24As34Ga14In16Ti30", "electron_barrier_eV": -0.17, "hole_barrier_eV": 0.69, "interface_energy_J_per_m2": 0.19, "depth_of_the_deepest_atom_whose_bonding_differs_from_the_bulks_angstrom": 4.3, "k_mesh": [4, 4, 1], "largest_force_eV_per_angstrom": 0.051, "relaxation_settled": true, "thickest_mixed_layer_angstrom": 0.0, "contact_atoms": 54, "contact_atoms_over_3.6_angstrom_from_the_semiconductors": 30, "structure_from_the_learned_potential": {"lattice_angstrom": [[8.308, 0.0, 0.0], [0.0, 8.308, 0.0], [2.104, -1.421, 35.755]], "species": ["Ti", "Ti", "Ti", "Ti", "Ti", "Ti", "Al", "Al", "Al", "Al", "Al", "Al", "Ti", "Ti", "Ti", "Ti", "Ti", "Ti", "As", "As", "As", "As", "As", "As", "In", "In", "In", "In", "As", "As", "As", "As", "Ga", "Ga", "Ga", "Ga", "As", "As", "As", "As", "In", "In", "In", "In", "As", "As", "As", "As", "Ga", "Ga", "Ga", "Ga", "As", "As", "As", "As", "In", "In", "In", "In", "As", "As", "As", "As", "Ga", "Ga", "Ga", "Ga", "As", "As", "As", "As", "In", "In", "In", "In", "Ga", "As", "As", "Ga", "As", "As", "Ti", "Ti", "Ti", "Ti", "Ti", "Ti", "Al", "Al", "Al", "Al", "Al", "Al", "Ti", "Ti", "Ti", "Ti", "Ti", "Ti", "Al", "Al", "Al", "Al", "Al", "Al", "Ti", "Ti", "Ti", "Ti", "Ti", "Ti", "Al", "Al", "Al", "Al", "Al", "Al"], "cartesian_positions_angstrom": [[4.132, 4.182, -16.69], [8.286, 4.182, -16.69], [8.286, 6.941, -16.725], [4.132, 6.941, -16.725], [4.132, 1.422, -16.725], [8.286, 1.422, -16.725], [6.208, 0.025, -15.448], [2.054, 0.025, -15.448], [2.055, 5.564, -15.383], [6.209, 5.564, -15.383], [2.055, 2.794, -15.382], [6.209, 2.794, -15.382], [8.288, 4.175, -13.863], [4.134, 4.175, -13.863], [4.132, 1.412, -13.898], [8.286, 1.412, -13.898], [8.286, 6.938, -13.898], [4.132, 6.938, -13.898], [6.21, 0.023, -12.886], [2.055, 0.023, -12.886], [2.06, 5.511, -12.612], [2.06, 2.84, -12.611], [6.214, 5.511, -12.612], [6.214, 2.84, -12.611], [6.233, 1.508, -10.153], [2.079, 1.508, -10.153], [6.226, 6.817, -10.149], [2.072, 6.817, -10.149], [4.156, 2.074, -8.67], [8.31, 2.074, -8.67], [8.304, 6.245, -8.669], [4.15, 6.245, -8.669], [0.001, 0.005, -7.267], [8.308, 4.161, -7.311], [4.155, 0.005, -7.267], [4.154, 4.161, -7.311], [6.233, 8.309, -5.911], [6.232, 4.154, -5.939], [2.079, 0.0, -5.911], [2.078, 4.154, -5.94], [6.231, 6.231, -4.323], [6.231, 2.077, -4.323], [2.077, 6.231, -4.323], [2.077, 2.077, -4.323], [0.0, 6.231, -2.726], [8.308, 2.077, -2.726], [4.154, 6.231, -2.726], [4.154, 2.077, -2.726], [0.0, 0.0, -1.363], [8.308, 4.154, -1.363], [4.154, 0.0, -1.363], [4.154, 4.154, -1.363], [6.231, 8.308, 0.0], [6.231, 4.154, 0.0], [2.077, 0.0, 0.0], [2.077, 4.154, 0.0], [6.231, 6.231, 1.597], [6.231, 2.077, 1.597], [2.077, 6.231, 1.597], [2.077, 2.077, 1.597], [0.0, 6.231, 3.195], [8.308, 2.077, 3.195], [4.154, 6.231, 3.195], [4.154, 2.077, 3.195], [0.0, 0.0, 4.557], [8.308, 4.154, 4.557], [4.154, 0.0, 4.557], [4.154, 4.154, 4.557], [6.231, 8.302, 5.905], [6.232, 4.144, 5.982], [2.078, -0.004, 5.904], [2.077, 4.15, 5.982], [2.17, 6.285, 7.538], [6.148, 6.28, 7.538], [1.98, 2.017, 7.538], [6.323, 2.011, 7.541], [0.002, 1.433, 9.398], [0.003, 7.064, 9.39], [4.154, 1.231, 9.392], [4.157, 6.856, 9.405], [0.002, 4.105, 9.572], [4.156, 4.188, 9.572], [2.123, 2.741, 10.551], [6.19, 2.743, 10.551], [6.274, 5.545, 10.549], [2.039, 5.542, 10.552], [2.08, 8.295, 10.597], [6.233, 8.299, 10.597], [0.002, 1.383, 12.059], [4.156, 6.91, 12.058], [0.002, 6.923, 12.089], [4.157, 1.371, 12.091], [0.003, 4.137, 12.103], [4.157, 4.155, 12.104], [6.235, 2.755, 13.41], [2.082, 2.755, 13.411], [6.237, 5.537, 13.406], [2.08, 5.537, 13.407], [6.235, 8.301, 13.406], [2.081, 8.301, 13.406], [0.003, 4.148, 14.838], [4.157, 4.145, 14.838], [0.003, 6.916, 14.828], [4.157, 6.916, 14.819], [0.003, 1.379, 14.826], [4.157, 1.379, 14.834], [2.084, 5.531, 16.217], [6.232, 5.531, 16.217], [2.081, 8.301, 16.216], [6.235, 8.301, 16.217], [2.078, 2.761, 16.228], [6.238, 2.761, 16.228], [0.004, 4.144, 17.62], [4.158, 4.142, 17.62], [0.004, 6.915, 17.598], [4.158, 6.916, 17.597], [0.004, 1.379, 17.619], [4.158, 1.38, 17.62]]}, "structure_relaxed_in_r2scan": {"lattice_angstrom": [[8.308, 0.0, 0.0], [0.0, 8.308, 0.0], [2.101, -1.418, 35.789]], "species": ["Ti", "Ti", "Ti", "Ti", "Ti", "Ti", "Al", "Al", "Al", "Al", "Al", "Al", "Ti", "Ti", "Ti", "Ti", "Ti", "Ti", "As", "As", "As", "As", "As", "As", "In", "In", "In", "In", "As", "As", "As", "As", "Ga", "Ga", "Ga", "Ga", "As", "As", "As", "As", "In", "In", "In", "In", "As", "As", "As", "As", "Ga", "Ga", "Ga", "Ga", "As", "As", "As", "As", "In", "In", "In", "In", "As", "As", "As", "As", "Ga", "Ga", "Ga", "Ga", "As", "As", "As", "As", "In", "In", "In", "In", "Ga", "As", "As", "Ga", "As", "As", "Ti", "Ti", "Ti", "Ti", "Ti", "Ti", "Al", "Al", "Al", "Al", "Al", "Al", "Ti", "Ti", "Ti", "Ti", "Ti", "Ti", "Al", "Al", "Al", "Al", "Al", "Al", "Ti", "Ti", "Ti", "Ti", "Ti", "Ti", "Al", "Al", "Al", "Al", "Al", "Al"], "cartesian_positions_angstrom": [[4.132, 4.181, -16.713], [8.288, 4.181, -16.713], [8.286, 6.941, -16.785], [4.134, 6.941, -16.785], [4.133, 1.421, -16.775], [8.287, 1.421, -16.775], [6.21, 0.024, -15.531], [2.056, 0.024, -15.532], [2.056, 5.559, -15.46], [6.21, 5.557, -15.46], [2.056, 2.804, -15.453], [6.21, 2.804, -15.454], [8.288, 4.18, -13.862], [4.134, 4.18, -13.862], [4.133, 1.411, -14.007], [8.288, 1.411, -14.007], [8.288, 6.945, -14.006], [4.133, 6.945, -14.006], [6.21, 0.026, -12.989], [2.056, 0.026, -12.99], [2.057, 5.585, -12.728], [2.057, 2.773, -12.729], [6.211, 5.585, -12.728], [6.211, 2.774, -12.73], [6.227, 1.432, -10.123], [2.073, 1.432, -10.123], [6.227, 6.864, -10.123], [2.073, 6.864, -10.123], [4.15, 2.11, -8.674], [8.305, 2.111, -8.674], [8.304, 6.197, -8.67], [4.15, 6.197, -8.67], [-0.003, 0.0, -7.291], [8.306, 4.153, -7.286], [4.152, 0.0, -7.291], [4.152, 4.153, -7.286], [6.229, 8.309, -5.917], [6.23, 4.154, -5.919], [2.075, 0.001, -5.917], [2.076, 4.154, -5.919], [6.231, 6.231, -4.323], [6.231, 2.077, -4.323], [2.077, 6.231, -4.323], [2.077, 2.077, -4.323], [0.0, 6.231, -2.726], [8.308, 2.077, -2.726], [4.154, 6.231, -2.726], [4.154, 2.077, -2.726], [0.0, 0.0, -1.363], [8.308, 4.154, -1.363], [4.154, 0.0, -1.363], [4.154, 4.154, -1.363], [6.231, 8.308, 0.0], [6.231, 4.154, 0.0], [2.077, 0.0, 0.0], [2.077, 4.154, 0.0], [6.231, 6.231, 1.597], [6.231, 2.077, 1.597], [2.077, 6.231, 1.597], [2.077, 2.077, 1.597], [0.0, 6.231, 3.195], [8.308, 2.077, 3.195], [4.154, 6.231, 3.195], [4.154, 2.077, 3.195], [0.0, 0.0, 4.557], [8.308, 4.154, 4.557], [4.154, 0.0, 4.557], [4.154, 4.154, 4.557], [6.232, 8.31, 5.925], [6.231, 4.153, 5.955], [2.077, 0.002, 5.925], [2.077, 4.154, 5.955], [2.168, 6.26, 7.579], [6.144, 6.259, 7.578], [1.991, 2.05, 7.583], [6.32, 2.049, 7.584], [0.002, 1.383, 9.419], [0.002, 7.061, 9.468], [4.156, 1.237, 9.474], [4.157, 6.913, 9.418], [0.002, 4.112, 9.522], [4.156, 4.187, 9.524], [2.121, 2.763, 10.51], [6.192, 2.764, 10.51], [6.274, 5.533, 10.506], [2.039, 5.533, 10.506], [2.08, 8.302, 10.674], [6.233, 8.302, 10.674], [0.002, 1.391, 12.061], [4.157, 6.907, 12.057], [0.002, 6.924, 12.107], [4.157, 1.375, 12.113], [0.002, 4.141, 12.065], [4.157, 4.154, 12.066], [6.232, 2.762, 13.371], [2.081, 2.762, 13.371], [6.236, 5.536, 13.361], [2.078, 5.536, 13.361], [6.234, 8.304, 13.431], [2.08, 8.304, 13.431], [0.003, 4.15, 14.812], [4.157, 4.144, 14.812], [0.002, 6.914, 14.825], [4.157, 6.911, 14.807], [0.002, 1.39, 14.822], [4.157, 1.386, 14.84], [2.083, 5.532, 16.202], [6.231, 5.532, 16.202], [2.079, 8.304, 16.215], [6.234, 8.304, 16.215], [2.077, 2.766, 16.231], [6.237, 2.766, 16.231], [0.003, 4.14, 17.6], [4.157, 4.138, 17.6], [0.003, 6.914, 17.573], [4.157, 6.914, 17.569], [0.003, 1.393, 17.608], [4.157, 1.393, 17.611]]}}, {"contact_face": "(001)", "contact_strains_percent": [4.5, 4.5], "area_angstrom2": 69.0, "formula": "Al24As37Ga16In16Ti33", "electron_barrier_eV": -0.32, "hole_barrier_eV": 0.84, "interface_energy_J_per_m2": 0.15, "k_mesh": [4, 4, 1], "largest_force_eV_per_angstrom": 0.042, "relaxation_settled": true, "thickest_mixed_layer_angstrom": 1.4, "contact_atoms": 57, "contact_atoms_over_3.6_angstrom_from_the_semiconductors": 37, "structure_from_the_learned_potential": {"lattice_angstrom": [[8.308, 0.0, 0.0], [0.0, 8.308, 0.0], [0.011, 4.137, 38.994]], "species": ["Al", "Al", "Al", "Al", "Al", "Al", "Al", "Al", "Ti", "Ti", "Ti", "Ti", "Ti", "Ti", "Ti", "Ti", "As", "As", "As", "As", "In", "In", "In", "In", "As", "As", "As", "As", "Ga", "Ga", "Ga", "Ga", "As", "As", "As", "As", "In", "In", "In", "In", "As", "As", "As", "As", "Ga", "Ga", "Ga", "Ga", "As", "As", "As", "As", "In", "In", "In", "In", "As", "As", "As", "As", "Ga", "Ga", "Ga", "Ga", "As", "As", "As", "As", "In", "In", "In", "In", "As", "As", "As", "As", "Ga", "Ga", "Ga", "Ti", "Ga", "As", "As", "As", "As", "As", "Ti", "Ti", "Ti", "Ti", "Ti", "Ti", "Ti", "Ti", "Al", "Al", "Al", "Al", "Al", "Al", "Al", "Al", "Ti", "Ti", "Ti", "Ti", "Ti", "Ti", "Ti", "Ti", "Al", "Al", "Al", "Al", "Al", "Al", "Al", "Al", "Ti", "Ti", "Ti", "Ti", "Ti", "Ti", "Ti", "Ti"], "cartesian_positions_angstrom": [[2.064, 0.0, -15.586], [6.22, 0.0, -15.586], [2.065, 4.154, -15.586], [6.219, 4.154, -15.586], [4.144, 2.077, -15.543], [8.298, 6.232, -15.544], [4.144, 6.231, -15.543], [-0.011, 2.076, -15.544], [8.296, 4.154, -13.665], [4.142, 4.153, -13.665], [-0.011, 8.307, -13.664], [4.143, -0.001, -13.666], [6.221, 6.23, -13.644], [2.067, 2.076, -13.644], [6.22, 2.076, -13.644], [2.066, 6.23, -13.644], [6.217, 8.308, -11.983], [2.064, -0.0, -11.983], [6.217, 4.154, -11.983], [2.062, 4.154, -11.982], [2.087, 2.079, -10.231], [6.241, 2.079, -10.231], [6.241, 6.234, -10.231], [2.087, 6.233, -10.231], [4.162, 2.083, -8.672], [4.163, 6.237, -8.672], [0.008, 2.082, -8.673], [0.008, 6.237, -8.673], [0.004, 0.006, -7.286], [8.312, 4.16, -7.287], [4.158, 0.006, -7.286], [4.158, 4.16, -7.286], [6.235, 8.308, -5.938], [6.236, 4.154, -5.937], [2.081, 0.0, -5.937], [2.081, 4.154, -5.938], [6.231, 6.231, -4.323], [6.231, 2.077, -4.323], [2.077, 6.231, -4.323], [2.077, 2.077, -4.323], [0.0, 6.231, -2.726], [8.308, 2.077, -2.726], [4.154, 6.231, -2.726], [4.154, 2.077, -2.726], [0.0, 0.0, -1.363], [8.308, 4.154, -1.363], [4.154, 0.0, -1.363], [4.154, 4.154, -1.363], [6.231, 8.308, 0.0], [6.231, 4.154, 0.0], [2.077, 0.0, 0.0], [2.077, 4.154, 0.0], [6.231, 6.231, 1.597], [6.231, 2.077, 1.597], [2.077, 6.231, 1.597], [2.077, 2.077, 1.597], [0.0, 6.231, 3.195], [8.308, 2.077, 3.195], [4.154, 6.231, 3.195], [4.154, 2.077, 3.195], [0.0, 0.0, 4.557], [8.308, 4.154, 4.557], [4.154, 0.0, 4.557], [4.154, 4.154, 4.557], [6.246, 8.317, 5.927], [6.235, 4.116, 5.949], [2.062, 0.008, 5.926], [2.074, 4.117, 5.948], [2.038, 6.223, 7.474], [6.262, 6.224, 7.475], [2.004, 2.048, 7.566], [6.298, 2.047, 7.57], [4.15, 6.556, 8.979], [8.305, 6.184, 9.122], [4.15, 2.034, 9.154], [8.307, 2.083, 9.278], [4.156, 4.285, 9.892], [-0.002, 8.227, 10.491], [0.002, 4.21, 10.628], [4.156, 6.334, 11.495], [4.153, 1.601, 11.57], [6.116, 8.004, 11.897], [2.191, 8.002, 11.898], [5.952, 4.363, 11.911], [2.354, 4.365, 11.913], [-0.002, 2.077, 12.857], [8.309, 4.401, 13.483], [0.004, 8.066, 13.546], [5.97, 2.075, 13.587], [2.338, 2.078, 13.589], [6.127, 6.212, 13.804], [2.184, 6.211, 13.805], [4.156, 8.216, 13.815], [4.155, 4.197, 13.854], [-0.002, 2.07, 15.522], [0.001, 6.21, 15.614], [2.014, 4.106, 15.635], [6.294, 4.106, 15.634], [6.275, 0.018, 15.639], [2.032, 0.018, 15.639], [4.155, 2.045, 15.664], [4.157, 6.223, 15.743], [0.0, 8.303, 17.575], [6.251, 6.21, 17.587], [-0.0, 4.123, 17.587], [6.254, 2.062, 17.572], [4.155, 8.299, 17.596], [2.058, 6.21, 17.586], [4.155, 4.125, 17.586], [2.055, 2.062, 17.57], [2.074, 8.293, 19.521], [0.0, 6.217, 19.527], [2.079, 4.136, 19.522], [0.0, 2.058, 19.529], [6.234, 8.293, 19.522], [4.154, 6.212, 19.526], [6.229, 4.136, 19.523], [4.154, 2.062, 19.523], [0.0, 8.289, 21.469], [6.231, 6.212, 21.469], [0.0, 4.134, 21.466], [6.231, 2.058, 21.469], [4.154, 8.289, 21.467], [2.077, 6.212, 21.469], [4.154, 4.134, 21.469], [2.078, 2.058, 21.469]]}, "structure_relaxed_in_r2scan": {"lattice_angstrom": [[8.308, 0.0, 0.0], [0.0, 8.308, 0.0], [0.008, 4.147, 38.9]], "species": ["Al", "Al", "Al", "Al", "Al", "Al", "Al", "Al", "Ti", "Ti", "Ti", "Ti", "Ti", "Ti", "Ti", "Ti", "As", "As", "As", "As", "In", "In", "In", "In", "As", "As", "As", "As", "Ga", "Ga", "Ga", "Ga", "As", "As", "As", "As", "In", "In", "In", "In", "As", "As", "As", "As", "Ga", "Ga", "Ga", "Ga", "As", "As", "As", "As", "In", "In", "In", "In", "As", "As", "As", "As", "Ga", "Ga", "Ga", "Ga", "As", "As", "As", "As", "In", "In", "In", "In", "As", "As", "As", "As", "Ga", "Ga", "Ga", "Ti", "Ga", "As", "As", "As", "As", "As", "Ti", "Ti", "Ti", "Ti", "Ti", "Ti", "Ti", "Ti", "Al", "Al", "Al", "Al", "Al", "Al", "Al", "Al", "Ti", "Ti", "Ti", "Ti", "Ti", "Ti", "Ti", "Ti", "Al", "Al", "Al", "Al", "Al", "Al", "Al", "Al", "Ti", "Ti", "Ti", "Ti", "Ti", "Ti", "Ti", "Ti"], "cartesian_positions_angstrom": [[2.074, 0.004, -15.568], [6.22, 0.004, -15.568], [2.074, 4.152, -15.568], [6.22, 4.151, -15.568], [4.147, 2.077, -15.535], [8.301, 6.232, -15.536], [4.147, 6.232, -15.536], [-0.007, 2.077, -15.538], [8.301, 4.153, -13.68], [4.147, 4.154, -13.675], [-0.007, 8.311, -13.68], [4.147, 0.001, -13.671], [6.224, 6.232, -13.69], [2.071, 2.078, -13.682], [6.224, 2.078, -13.682], [2.071, 6.232, -13.689], [6.226, 8.308, -11.968], [2.064, -0.001, -11.968], [6.225, 4.156, -11.969], [2.066, 4.156, -11.969], [2.08, 2.078, -10.275], [6.235, 2.078, -10.275], [6.235, 6.232, -10.274], [2.08, 6.232, -10.274], [4.157, 2.077, -8.672], [4.157, 6.232, -8.671], [0.003, 2.078, -8.671], [0.003, 6.232, -8.67], [-0.0, 0.001, -7.3], [8.308, 4.154, -7.3], [4.154, 0.001, -7.3], [4.154, 4.154, -7.3], [6.231, 8.308, -5.928], [6.231, 4.154, -5.928], [2.077, 0.0, -5.928], [2.077, 4.154, -5.928], [6.231, 6.231, -4.323], [6.231, 2.077, -4.323], [2.077, 6.231, -4.323], [2.077, 2.077, -4.323], [0.0, 6.231, -2.726], [8.308, 2.077, -2.726], [4.154, 6.231, -2.726], [4.154, 2.077, -2.726], [0.0, 0.0, -1.363], [8.308, 4.154, -1.363], [4.154, 0.0, -1.363], [4.154, 4.154, -1.363], [6.231, 8.308, 0.0], [6.231, 4.154, 0.0], [2.077, 0.0, 0.0], [2.077, 4.154, 0.0], [6.231, 6.231, 1.597], [6.231, 2.077, 1.597], [2.077, 6.231, 1.597], [2.077, 2.077, 1.597], [0.0, 6.231, 3.195], [8.308, 2.077, 3.195], [4.154, 6.231, 3.195], [4.154, 2.077, 3.195], [0.0, 0.0, 4.557], [8.308, 4.154, 4.557], [4.154, 0.0, 4.557], [4.154, 4.154, 4.557], [6.243, 8.308, 5.922], [6.234, 4.109, 5.939], [2.066, -0.0, 5.923], [2.075, 4.109, 5.939], [2.036, 6.21, 7.492], [6.273, 6.21, 7.492], [2.016, 2.04, 7.582], [6.293, 2.04, 7.582], [4.154, 6.545, 8.966], [8.308, 6.192, 9.151], [4.154, 2.048, 9.177], [8.309, 2.078, 9.257], [4.155, 4.298, 9.961], [0.001, 8.242, 10.555], [0.001, 4.19, 10.659], [4.155, 6.393, 11.528], [4.155, 1.426, 11.572], [6.111, 7.946, 11.897], [2.199, 7.946, 11.897], [5.903, 4.363, 11.978], [2.407, 4.363, 11.978], [0.0, 2.104, 12.905], [8.31, 4.483, 13.328], [0.002, 8.05, 13.446], [5.935, 2.116, 13.566], [2.374, 2.116, 13.565], [6.127, 6.222, 13.826], [2.183, 6.222, 13.826], [4.155, 8.241, 13.842], [4.155, 4.235, 13.948], [0.001, 2.078, 15.547], [0.001, 6.211, 15.601], [1.984, 4.122, 15.645], [6.325, 4.122, 15.645], [6.277, 0.029, 15.643], [2.033, 0.029, 15.644], [4.155, 2.054, 15.685], [4.155, 6.268, 15.759], [0.001, 8.314, 17.585], [6.28, 6.223, 17.585], [0.001, 4.135, 17.628], [6.27, 2.077, 17.546], [4.155, 8.33, 17.588], [2.03, 6.223, 17.585], [4.155, 4.136, 17.568], [2.04, 2.077, 17.547], [2.072, 8.31, 19.502], [0.001, 6.234, 19.514], [2.087, 4.142, 19.507], [0.001, 2.061, 19.509], [6.238, 8.31, 19.502], [4.155, 6.222, 19.484], [6.223, 4.142, 19.507], [4.155, 2.078, 19.494], [0.001, 8.304, 21.427], [6.225, 6.226, 21.417], [0.001, 4.147, 21.418], [6.229, 2.07, 21.437], [4.155, 8.303, 21.413], [2.085, 6.226, 21.417], [4.155, 4.15, 21.414], [2.081, 2.07, 21.437]]}}, {"contact_face": "(001)", "contact_strains_percent": [-1.5, -1.5], "area_angstrom2": 69.0, "formula": "Al27As32Ga15In16Ti37", "electron_barrier_eV": -0.15, "hole_barrier_eV": 0.67, "interface_energy_J_per_m2": 0.51, "depth_of_the_deepest_atom_whose_bonding_differs_from_the_bulks_angstrom": 4.4, "k_mesh": [4, 4, 1], "largest_force_eV_per_angstrom": 0.09, "relaxation_settled": true, "thickest_mixed_layer_angstrom": 2.3, "contact_atoms": 64, "contact_atoms_over_3.6_angstrom_from_the_semiconductors": 37, "structure_from_the_learned_potential": {"lattice_angstrom": [[8.308, 0.0, 0.0], [0.0, 8.308, 0.0], [2.82, -2.074, 37.228]], "species": ["Al", "Al", "Al", "Al", "Al", "Al", "Al", "Al", "Al", "Ti", "Ti", "Ti", "Ti", "Ti", "Ti", "Ti", "As", "As", "As", "As", "Ti", "In", "In", "In", "In", "As", "As", "As", "As", "Ga", "Ga", "Ga", "Ga", "As", "As", "As", "As", "In", "In", "In", "In", "As", "As", "As", "As", "Ga", "Ga", "Ga", "Ga", "As", "As", "As", "As", "In", "In", "In", "In", "As", "As", "As", "As", "Ga", "Ga", "Ga", "Ga", "As", "As", "As", "As", "In", "In", "In", "In", "Ti", "Ti", "Ga", "Ga", "As", "Ga", "As", "As", "As", "Ti", "Ti", "Ti", "Ti", "Ti", "Ti", "Ti", "Ti", "Ti", "Al", "Al", "Al", "Al", "Al", "Al", "Al", "Al", "Al", "Ti", "Ti", "Ti", "Ti", "Ti", "Ti", "Ti", "Ti", "Ti", "Al", "Al", "Al", "Al", "Al", "Al", "Al", "Al", "Al", "Ti", "Ti", "Ti", "Ti", "Ti", "Ti", "Ti", "Ti", "Ti"], "cartesian_positions_angstrom": [[1.378, 6.817, -15.181], [4.148, 4.108, -15.129], [6.956, 1.302, -15.129], [1.33, 4.058, -15.123], [6.951, 4.106, -15.105], [6.91, 6.799, -15.095], [4.16, 6.907, -15.067], [1.444, 1.3, -15.077], [4.168, 1.315, -15.002], [5.673, 2.814, -13.173], [2.677, 3.076, -13.013], [5.228, 5.497, -12.984], [0.131, 5.462, -13.005], [8.34, 2.386, -12.97], [5.962, 8.203, -12.93], [2.539, 7.886, -12.902], [0.102, 8.081, -12.822], [2.74, 5.44, -12.228], [4.091, 1.28, -12.119], [6.878, 4.153, -11.346], [4.373, 4.082, -10.531], [1.791, 2.132, -10.439], [6.174, 6.752, -10.395], [6.46, 1.5, -10.325], [2.007, 7.093, -10.116], [4.127, 2.137, -8.786], [4.113, 6.109, -8.713], [8.229, 6.312, -8.714], [8.311, 2.024, -8.518], [0.023, -0.054, -7.217], [8.28, 4.21, -7.346], [4.193, -0.021, -7.337], [4.145, 4.115, -7.229], [6.231, 8.311, -5.927], [6.242, 4.158, -5.928], [2.131, -0.01, -5.936], [2.036, 4.157, -5.942], [6.231, 6.231, -4.323], [6.231, 2.077, -4.323], [2.077, 6.231, -4.323], [2.077, 2.077, -4.323], [0.0, 6.231, -2.726], [8.308, 2.077, -2.726], [4.154, 6.231, -2.726], [4.154, 2.077, -2.726], [0.0, 0.0, -1.363], [8.308, 4.154, -1.363], [4.154, 0.0, -1.363], [4.154, 4.154, -1.363], [6.231, 8.308, 0.0], [6.231, 4.154, 0.0], [2.077, 0.0, 0.0], [2.077, 4.154, 0.0], [6.231, 6.231, 1.597], [6.231, 2.077, 1.597], [2.077, 6.231, 1.597], [2.077, 2.077, 1.597], [0.0, 6.231, 3.195], [8.308, 2.077, 3.195], [4.154, 6.231, 3.195], [4.154, 2.077, 3.195], [0.0, 0.0, 4.557], [8.308, 4.154, 4.557], [4.154, 0.0, 4.557], [4.154, 4.154, 4.557], [6.202, 8.471, 5.833], [6.262, 4.339, 5.957], [2.021, -0.186, 6.085], [2.117, 4.019, 5.922], [2.984, 5.938, 7.46], [5.986, 2.204, 7.42], [2.747, 1.966, 7.399], [5.888, 6.528, 7.491], [7.028, 4.744, 9.439], [1.475, 7.636, 9.383], [4.312, 1.999, 9.755], [7.059, 7.464, 9.846], [1.46, 1.849, 9.912], [7.029, 1.961, 9.832], [1.24, 5.118, 9.849], [4.494, 4.651, 9.92], [4.033, 7.681, 9.975], [2.842, 3.445, 11.622], [8.405, 3.423, 11.641], [2.797, 6.187, 11.718], [5.575, 0.598, 11.782], [5.585, 6.153, 11.768], [8.356, 0.568, 11.76], [5.687, 3.351, 11.808], [2.785, 0.647, 11.856], [8.31, 6.199, 11.824], [4.202, 4.773, 13.824], [4.21, 2.03, 13.827], [1.454, 4.776, 13.821], [1.438, 2.045, 13.825], [7.006, 2.002, 13.833], [4.195, 7.538, 13.85], [6.993, 4.761, 13.85], [6.96, 7.546, 13.856], [1.431, 7.546, 13.86], [2.824, 0.632, 15.899], [2.824, 6.157, 15.923], [2.825, 3.398, 15.915], [8.36, 0.63, 15.916], [8.36, 6.159, 15.902], [8.376, 3.392, 15.923], [5.593, 0.619, 15.908], [5.588, 6.16, 15.907], [5.596, 3.39, 15.904], [4.206, 2.003, 17.988], [4.223, 7.547, 17.987], [4.214, 4.775, 17.991], [1.443, 2.008, 17.992], [1.435, 7.548, 17.98], [1.435, 4.775, 17.992], [6.977, 2.004, 17.981], [6.978, 7.545, 17.992], [6.977, 4.791, 17.987], [2.826, 0.59, 20.052], [2.825, 6.161, 20.02], [2.814, 3.386, 20.099], [8.367, 0.626, 20.067], [8.377, 6.174, 20.088], [8.333, 3.401, 20.055], [5.606, 0.631, 20.084], [5.603, 6.167, 20.119], [5.6, 3.388, 20.028]]}, "structure_relaxed_in_r2scan": {"lattice_angstrom": [[8.308, 0.0, 0.0], [0.0, 8.308, 0.0], [2.816, -2.078, 37.153]], "species": ["Al", "Al", "Al", "Al", "Al", "Al", "Al", "Al", "Al", "Ti", "Ti", "Ti", "Ti", "Ti", "Ti", "Ti", "As", "As", "As", "As", "Ti", "In", "In", "In", "In", "As", "As", "As", "As", "Ga", "Ga", "Ga", "Ga", "As", "As", "As", "As", "In", "In", "In", "In", "As", "As", "As", "As", "Ga", "Ga", "Ga", "Ga", "As", "As", "As", "As", "In", "In", "In", "In", "As", "As", "As", "As", "Ga", "Ga", "Ga", "Ga", "As", "As", "As", "As", "In", "In", "In", "In", "Ti", "Ti", "Ga", "Ga", "As", "Ga", "As", "As", "As", "Ti", "Ti", "Ti", "Ti", "Ti", "Ti", "Ti", "Ti", "Ti", "Al", "Al", "Al", "Al", "Al", "Al", "Al", "Al", "Al", "Ti", "Ti", "Ti", "Ti", "Ti", "Ti", "Ti", "Ti", "Ti", "Al", "Al", "Al", "Al", "Al", "Al", "Al", "Al", "Al", "Ti", "Ti", "Ti", "Ti", "Ti", "Ti", "Ti", "Ti", "Ti"], "cartesian_positions_angstrom": [[1.373, 6.832, -15.185], [4.146, 4.116, -15.125], [6.958, 1.302, -15.134], [1.343, 4.04, -15.114], [6.958, 4.107, -15.117], [6.894, 6.806, -15.105], [4.161, 6.906, -15.067], [1.443, 1.314, -15.085], [4.18, 1.329, -15.008], [5.69, 2.837, -13.203], [2.681, 3.089, -12.969], [5.234, 5.504, -12.986], [0.089, 5.446, -13.046], [8.334, 2.346, -12.987], [5.979, 8.2, -12.918], [2.542, 7.872, -12.885], [0.112, 8.035, -12.87], [2.717, 5.448, -12.211], [4.114, 1.287, -12.208], [6.883, 4.153, -11.367], [4.345, 4.108, -10.602], [1.81, 2.049, -10.452], [6.146, 6.749, -10.412], [6.461, 1.478, -10.37], [2.011, 7.121, -10.084], [4.145, 2.123, -8.802], [4.104, 6.143, -8.676], [8.208, 6.314, -8.704], [8.297, 2.019, -8.541], [0.022, -0.049, -7.21], [8.272, 4.206, -7.362], [4.209, -0.002, -7.346], [4.142, 4.111, -7.244], [6.234, 8.313, -5.903], [6.235, 4.158, -5.921], [2.138, -0.004, -5.927], [2.031, 4.152, -5.939], [6.231, 6.231, -4.323], [6.231, 2.077, -4.323], [2.077, 6.231, -4.323], [2.077, 2.077, -4.323], [0.0, 6.231, -2.726], [8.308, 2.077, -2.726], [4.154, 6.231, -2.726], [4.154, 2.077, -2.726], [0.0, 0.0, -1.363], [8.308, 4.154, -1.363], [4.154, 0.0, -1.363], [4.154, 4.154, -1.363], [6.231, 8.308, 0.0], [6.231, 4.154, 0.0], [2.077, 0.0, 0.0], [2.077, 4.154, 0.0], [6.231, 6.231, 1.597], [6.231, 2.077, 1.597], [2.077, 6.231, 1.597], [2.077, 2.077, 1.597], [0.0, 6.231, 3.195], [8.308, 2.077, 3.195], [4.154, 6.231, 3.195], [4.154, 2.077, 3.195], [0.0, 0.0, 4.557], [8.308, 4.154, 4.557], [4.154, 0.0, 4.557], [4.154, 4.154, 4.557], [6.218, 8.459, 5.829], [6.266, 4.331, 5.946], [2.024, -0.154, 6.067], [2.102, 4.06, 5.939], [3.067, 6.0, 7.432], [6.072, 2.202, 7.446], [2.74, 1.988, 7.444], [5.894, 6.516, 7.494], [7.02, 4.75, 9.482], [1.496, 7.622, 9.414], [4.322, 2.002, 9.792], [7.055, 7.464, 9.861], [1.492, 1.837, 9.977], [7.035, 1.968, 9.87], [1.205, 5.126, 9.841], [4.52, 4.619, 10.0], [3.993, 7.68, 10.058], [2.865, 3.418, 11.712], [8.434, 3.425, 11.69], [2.786, 6.141, 11.761], [5.55, 0.596, 11.807], [5.558, 6.156, 11.818], [8.333, 0.578, 11.817], [5.687, 3.34, 11.896], [2.786, 0.644, 11.933], [8.308, 6.192, 11.875], [4.197, 4.773, 13.868], [4.211, 2.015, 13.864], [1.449, 4.77, 13.862], [1.431, 2.04, 13.861], [7.004, 1.994, 13.862], [4.189, 7.525, 13.883], [6.996, 4.763, 13.869], [6.951, 7.547, 13.878], [1.424, 7.534, 13.87], [2.818, 0.627, 15.885], [2.819, 6.15, 15.95], [2.822, 3.392, 15.913], [8.352, 0.63, 15.907], [8.354, 6.158, 15.892], [8.377, 3.392, 15.933], [5.59, 0.61, 15.923], [5.59, 6.162, 15.908], [5.597, 3.384, 15.894], [4.202, 2.0, 17.96], [4.219, 7.544, 17.958], [4.217, 4.765, 17.962], [1.44, 1.999, 17.964], [1.43, 7.551, 17.955], [1.427, 4.77, 17.961], [6.975, 2.007, 17.956], [6.982, 7.545, 17.962], [6.971, 4.79, 17.959], [2.834, 0.582, 19.995], [2.823, 6.146, 19.935], [2.805, 3.375, 20.064], [8.363, 0.632, 20.031], [8.373, 6.175, 20.03], [8.325, 3.405, 19.982], [5.608, 0.635, 20.015], [5.607, 6.173, 20.068], [5.591, 3.386, 19.972]]}}, {"contact_face": "(110)", "contact_strains_percent": [4.5, -3.6], "area_angstrom2": 69.0, "formula": "Al24As37Ga17In16Ti32", "electron_barrier_eV": -0.15, "hole_barrier_eV": 0.67, "interface_energy_J_per_m2": 0.35, "k_mesh": [4, 2, 1], "largest_force_eV_per_angstrom": 0.074, "relaxation_settled": true, "thickest_mixed_layer_angstrom": 1.4, "contact_atoms": 56, "contact_atoms_over_3.6_angstrom_from_the_semiconductors": 33, "structure_from_the_learned_potential": {"lattice_angstrom": [[4.154, 4.154, 0.0], [-8.308, 8.308, 0.0], [-0.226, -0.867, 38.589]], "species": ["Ti", "Ti", "Ti", "Ti", "Ti", "Ti", "Al", "Al", "Al", "Al", "Al", "Al", "Ti", "Ti", "Ti", "Ti", "Ti", "Ti", "As", "As", "As", "As", "Ti", "As", "In", "In", "In", "In", "As", "As", "As", "As", "Ga", "Ga", "Ga", "Ga", "As", "As", "As", "As", "In", "In", "In", "In", "As", "As", "As", "As", "Ga", "Ga", "Ga", "Ga", "As", "As", "As", "As", "In", "In", "In", "In", "As", "As", "As", "As", "Ga", "Ga", "Ga", "Ga", "As", "As", "As", "As", "In", "In", "In", "In", "As", "As", "As", "As", "Ga", "Ga", "Ga", "Ti", "As", "As", "Ga", "As", "Ga", "As", "Ti", "Ti", "Ti", "Ti", "Ti", "Ti", "Al", "Al", "Al", "Al", "Al", "Al", "Ti", "Ti", "Ti", "Ti", "Ti", "Ti", "Al", "Al", "Al", "Al", "Al", "Al", "Ti", "Ti", "Ti", "Ti", "Ti", "Ti", "Al", "Al", "Al", "Al", "Al", "Al"], "cartesian_positions_angstrom": [[-0.806, 1.872, -16.568], [-6.304, 7.381, -16.565], [1.273, 3.952, -16.56], [-4.238, 9.441, -16.542], [-3.566, 4.641, -16.501], [-1.503, 6.71, -16.478], [-4.594, 11.877, -15.284], [0.922, 6.371, -15.192], [-1.131, 4.291, -15.174], [-6.671, 9.834, -15.188], [-1.839, 9.12, -15.166], [-3.904, 7.053, -14.976], [-0.762, 1.809, -13.773], [1.326, 3.942, -13.74], [-6.386, 7.451, -13.713], [-4.313, 9.484, -13.648], [-3.548, 4.611, -13.621], [-1.515, 6.652, -13.481], [-4.622, 11.93, -12.758], [-1.027, 4.147, -12.554], [1.044, 6.353, -12.519], [-1.824, 9.174, -12.513], [-4.089, 6.959, -12.071], [-5.699, 8.775, -11.562], [-1.818, 6.283, -10.537], [2.034, 2.634, -10.134], [2.008, 5.492, -10.1], [-6.25, 6.494, -10.088], [-3.976, 6.229, -8.795], [-0.056, 2.058, -8.654], [-0.052, 6.184, -8.638], [-4.176, 10.439, -8.599], [0.0, 8.309, -7.348], [-4.093, 8.282, -7.328], [0.038, 0.037, -7.225], [-0.1, 4.118, -7.26], [-2.049, 8.317, -5.947], [-6.168, 8.309, -5.93], [2.047, 4.149, -5.938], [-2.138, 4.151, -5.91], [-2.077, 6.231, -4.323], [-6.231, 6.231, -4.323], [2.077, 2.077, -4.323], [2.077, 6.231, -4.323], [0.0, 6.231, -2.726], [-4.154, 6.231, -2.726], [-4.154, 10.385, -2.726], [0.0, 2.077, -2.726], [0.0, 8.308, -1.363], [-4.154, 8.308, -1.363], [0.0, 0.0, -1.363], [0.0, 4.154, -1.363], [-2.077, 8.308, 0.0], [-6.231, 8.308, 0.0], [2.077, 4.154, 0.0], [-2.077, 4.154, 0.0], [-2.077, 6.231, 1.597], [-6.231, 6.231, 1.597], [2.077, 2.077, 1.597], [2.077, 6.231, 1.597], [0.0, 6.231, 3.195], [-4.154, 6.231, 3.195], [-4.154, 10.385, 3.195], [0.0, 2.077, 3.195], [0.0, 8.308, 4.557], [-4.154, 8.308, 4.557], [0.0, 0.0, 4.557], [0.0, 4.154, 4.557], [-2.077, 8.288, 5.952], [-6.207, 8.254, 5.95], [2.085, 4.16, 5.893], [-2.109, 4.191, 5.953], [-6.069, 10.389, 7.442], [1.937, 6.226, 7.469], [-6.121, 6.177, 7.587], [-2.206, 6.251, 7.605], [0.022, 2.157, 8.843], [-0.09, 6.213, 9.177], [-4.07, 10.294, 9.189], [-4.178, 6.246, 9.423], [0.106, 0.113, 10.083], [-0.052, 4.046, 10.348], [-4.012, 4.015, 10.713], [-4.407, 8.409, 10.936], [2.144, 4.333, 11.392], [-6.83, 8.86, 12.252], [-4.796, 10.806, 12.298], [-2.162, 8.155, 12.29], [-4.108, 6.163, 12.357], [-1.374, 3.464, 12.429], [-3.782, 3.787, 13.418], [1.061, 3.108, 13.511], [-1.011, 1.032, 13.516], [-2.396, 10.64, 13.513], [-1.682, 5.814, 13.57], [-4.509, 8.569, 13.623], [0.728, 5.52, 14.945], [-4.836, 11.048, 14.997], [-2.046, 8.25, 15.029], [-4.131, 6.154, 15.03], [-6.909, 8.959, 15.054], [-1.351, 3.425, 15.066], [-2.404, 10.684, 16.363], [0.369, 7.915, 16.358], [-1.016, 1.0, 16.382], [1.06, 3.084, 16.388], [-1.698, 5.843, 16.388], [-4.475, 8.606, 16.402], [-1.37, 3.424, 17.817], [-6.903, 8.958, 17.812], [-4.129, 6.174, 17.807], [0.715, 5.509, 17.792], [-4.822, 11.036, 17.802], [-2.042, 8.264, 17.806], [0.366, 7.919, 19.219], [3.129, 5.153, 19.212], [-2.39, 10.68, 19.212], [-1.712, 5.842, 19.228], [1.054, 3.079, 19.211], [-4.471, 8.595, 19.218], [-1.377, 3.438, 20.63], [-6.895, 8.955, 20.621], [-4.118, 6.174, 20.646], [0.692, 5.512, 20.626], [-4.821, 11.024, 20.591], [-2.046, 8.248, 20.629]]}, "structure_relaxed_in_r2scan": {"lattice_angstrom": [[4.154, 4.154, 0.0], [-8.308, 8.308, 0.0], [-0.239, -0.861, 38.629]], "species": ["Ti", "Ti", "Ti", "Ti", "Ti", "Ti", "Al", "Al", "Al", "Al", "Al", "Al", "Ti", "Ti", "Ti", "Ti", "Ti", "Ti", "As", "As", "As", "As", "Ti", "As", "In", "In", "In", "In", "As", "As", "As", "As", "Ga", "Ga", "Ga", "Ga", "As", "As", "As", "As", "In", "In", "In", "In", "As", "As", "As", "As", "Ga", "Ga", "Ga", "Ga", "As", "As", "As", "As", "In", "In", "In", "In", "As", "As", "As", "As", "Ga", "Ga", "Ga", "Ga", "As", "As", "As", "As", "In", "In", "In", "In", "As", "As", "As", "As", "Ga", "Ga", "Ga", "Ti", "As", "As", "Ga", "As", "Ga", "As", "Ti", "Ti", "Ti", "Ti", "Ti", "Ti", "Al", "Al", "Al", "Al", "Al", "Al", "Ti", "Ti", "Ti", "Ti", "Ti", "Ti", "Al", "Al", "Al", "Al", "Al", "Al", "Ti", "Ti", "Ti", "Ti", "Ti", "Ti", "Al", "Al", "Al", "Al", "Al", "Al"], "cartesian_positions_angstrom": [[-0.801, 1.869, -16.565], [-6.291, 7.376, -16.581], [1.285, 3.953, -16.561], [-4.211, 9.434, -16.546], [-3.557, 4.638, -16.506], [-1.492, 6.709, -16.488], [-4.572, 11.862, -15.276], [0.928, 6.373, -15.199], [-1.118, 4.284, -15.198], [-6.665, 9.834, -15.212], [-1.825, 9.116, -15.157], [-3.878, 7.05, -14.98], [-0.732, 1.787, -13.782], [1.345, 3.91, -13.78], [-6.361, 7.458, -13.751], [-4.328, 9.473, -13.653], [-3.52, 4.623, -13.605], [-1.473, 6.645, -13.476], [-4.617, 11.909, -12.742], [-1.014, 4.133, -12.58], [1.052, 6.345, -12.555], [-1.807, 9.178, -12.52], [-4.082, 7.03, -12.124], [-5.754, 8.8, -11.539], [-1.867, 6.263, -10.529], [2.026, 2.65, -10.098], [2.003, 5.467, -10.098], [-6.265, 6.531, -10.095], [-4.011, 6.224, -8.765], [-0.072, 2.053, -8.629], [-0.06, 6.199, -8.634], [-4.178, 10.426, -8.57], [-0.012, 8.315, -7.341], [-4.1, 8.278, -7.322], [0.031, 0.03, -7.212], [-0.103, 4.125, -7.266], [-2.056, 8.312, -5.933], [-6.175, 8.313, -5.917], [2.038, 4.149, -5.923], [-2.141, 4.152, -5.905], [-2.077, 6.231, -4.323], [-6.231, 6.231, -4.323], [2.077, 2.077, -4.323], [2.077, 6.231, -4.323], [0.0, 6.231, -2.726], [-4.154, 6.231, -2.726], [-4.154, 10.385, -2.726], [0.0, 2.077, -2.726], [0.0, 8.308, -1.363], [-4.154, 8.308, -1.363], [0.0, 0.0, -1.363], [0.0, 4.154, -1.363], [-2.077, 8.308, 0.0], [-6.231, 8.308, 0.0], [2.077, 4.154, 0.0], [-2.077, 4.154, 0.0], [-2.077, 6.231, 1.597], [-6.231, 6.231, 1.597], [2.077, 2.077, 1.597], [2.077, 6.231, 1.597], [0.0, 6.231, 3.195], [-4.154, 6.231, 3.195], [-4.154, 10.385, 3.195], [0.0, 2.077, 3.195], [0.0, 8.308, 4.557], [-4.154, 8.308, 4.557], [0.0, 0.0, 4.557], [0.0, 4.154, 4.557], [-2.072, 8.266, 5.911], [-6.213, 8.267, 5.916], [2.083, 4.171, 5.885], [-2.104, 4.19, 5.933], [-6.061, 10.393, 7.428], [1.941, 6.236, 7.477], [-6.112, 6.167, 7.519], [-2.218, 6.245, 7.597], [0.031, 2.158, 8.829], [-0.09, 6.219, 9.174], [-4.042, 10.248, 9.1], [-4.2, 6.279, 9.346], [0.08, 0.055, 10.011], [-0.02, 4.038, 10.37], [-4.019, 4.084, 10.663], [-4.402, 8.43, 11.001], [2.18, 4.352, 11.374], [-6.845, 8.864, 12.255], [-4.829, 10.798, 12.314], [-2.161, 8.131, 12.314], [-4.096, 6.19, 12.369], [-1.38, 3.475, 12.435], [-3.776, 3.781, 13.387], [1.045, 3.146, 13.52], [-1.042, 1.073, 13.538], [-2.378, 10.626, 13.502], [-1.691, 5.813, 13.608], [-4.516, 8.562, 13.678], [0.722, 5.518, 14.97], [-4.832, 11.066, 15.023], [-2.046, 8.247, 15.06], [-4.135, 6.149, 15.046], [-6.935, 8.952, 15.069], [-1.358, 3.438, 15.083], [-2.401, 10.677, 16.381], [0.372, 7.915, 16.375], [-1.031, 1.019, 16.407], [1.052, 3.081, 16.4], [-1.698, 5.837, 16.418], [-4.491, 8.613, 16.448], [-1.375, 3.426, 17.846], [-6.914, 8.954, 17.838], [-4.134, 6.168, 17.829], [0.715, 5.508, 17.817], [-4.826, 11.04, 17.834], [-2.041, 8.264, 17.833], [0.363, 7.924, 19.244], [3.123, 5.159, 19.246], [-2.381, 10.675, 19.238], [-1.717, 5.849, 19.254], [1.052, 3.083, 19.244], [-4.463, 8.586, 19.254], [-1.378, 3.444, 20.655], [-6.896, 8.958, 20.652], [-4.115, 6.173, 20.682], [0.686, 5.512, 20.656], [-4.818, 11.024, 20.618], [-2.044, 8.248, 20.664]]}}], "notes_on_the_results": {"notes": ["in cells 1, 2 and 4 the two interfaces together are rich in the semiconductor's anions, as the search could choose among a face's endings and add atoms; a real contact with fewer to draw on could have another barrier", "at electron barriers under 0.17 eV the Fermi level is inside r²SCAN's own conduction band, whose electrons may hold the barrier up", "in 1 of its 4 cells the two crystals have mixed, so the interface isn't abrupt: the barrier there is that of the mixed layer found, and not of the contact's own crystal and face, and the interface energy includes the heat of that reaction, as far as this thin cell and short search let it go", "the search could add or remove atoms at the chemical potentials given, as if from a reservoir, and the interface energy includes what that gained; had the two crystals been their only source, with pure elements left over or the alloy's proportions shifted, the same cells would give 0.88 J/m², or less if those elements reacted in turn", "along (001) this ordered alloy is a stack of pure planes, and the search tried only three of each face's four endings, so which parent compound's layer meets the contact, and a surplus of up to a plane, may come from that limit or from only a slight preference", "the calculated gap is 0.2 to 0.4 eV narrower than the measured one"]}, "run_times": ["structure search with the learned potential PET-MAD, 7 runs (116 to 132 atoms): 423 to 829 s each on 16 vCPUs (AMD EPYC, Intel Xeon).", "r²SCAN relaxation in our DFT code, 4 runs (118 to 127 atoms): 84 to 164 s each on 16 vCPUs (AMD EPYC, Intel Xeon).", "r²SCAN single point in our DFT code (118 atoms): 536 s on 16 vCPUs (AMD EPYC).", "r²SCAN single point in our DFT code, 3 runs (126 to 127 atoms): 133 to 210 s each on 16 vCPUs (AMD EPYC)."]}